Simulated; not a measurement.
{"material": "I4/mmm Y₂BiO₂(001) on P4/mmm CoPt(001)", "family": "joints between two conductors", "design": {"substrate": "CoPt", "film": "Y2BiO2", "fit": 1}, "method": "One abrupt interface between two stoichiometric slabs in vacuum, at 0 K, with the film strained to the substrate. Indices are on the axes of each space group's standard setting. Each crystal was relaxed beforehand in r²SCAN+rVV10 in VASP. The learned potential PET-MAD ranked its faces and endings, and with D3 chose the arrangement, and but for magnetic metals and some other magnets set the film's thinning and inner displacements and each slab's far face, which DFT holds as they are. r²SCAN+rVV10 in our DFT code (PAW, 480 eV, dipole correction) relaxed up to 6 Å on each side of the interface, and the same atoms of each slab alone, for up to three pairs of endings. The values are those of the pair with the highest work of separation less the cost of its two cuts, which is the potential's less what the bare slabs gain in DFT.", "check_against_measurements": {"summary": "The works were compared with published values for 30 pairs. The 6 pairs of solid elements, whose values rest on estimated surface energies, were 0.27 J/m² off (root mean square), but the 24 of a metal on a carbide, nitride or boride, mostly measured as liquid drops and then raised by 28% (the median by which the solid metals' calculated surface energies exceed their liquids' measured surface tensions), were 1.3 J/m² too high on average, and their differences hardly beat predicting none (1.15 against 1.26 J/m²). The work functions of 41 faces, nearly all of elements, were 0.31 eV off, and 0.11 eV too low on average. Works between other compounds, and the distance, are unchecked. About a fifth of the library was added after this comparison: most of its magnets, ordered alloys and semimetals, every crystal of over 24 atoms, and those with Pr, Nd or a noble gas.", "properties": {"work of separation": {"bar": "missed, with an error in a change of 1.18 J/m², against a bar of 0.45 and 1.44 for predicting no change", "least_change_taken_as_resolved": "1.45 J/m²"}, "contact potential": {"bar": "missed, with an error in a change of 0.41 eV, against a bar of 0.30 and 0.82 for predicting no change", "least_change_taken_as_resolved": "0.45 eV"}}}, "warnings": ["Nothing tests how far the two crystals would react in time, or whether this interface could be grown. Other faces, endings or oxygen contents can give very different values."], "substrate": {"formula": "CoPt", "space_group": "P4/mmm", "lattice_lengths_A": [2.672, 2.672, 3.711], "face": "(001)", "cells_in_the_ending": 1, "outer_planes_before_relaxing": "Pt, Co at 1.9 Å", "on_the_relaxed_bare_face": "each element's outermost atom lies at a depth of 0.0 Å for Pt and 1.8 Å for Co", "bare_work_function_eV": 5.23}, "film": {"formula": "Y2BiO2", "space_group": "I4/mmm", "lattice_lengths_A": [3.855, 3.855, 13.401], "face": "(001)", "cells_in_the_ending": 1, "outer_planes_before_relaxing": "Y, O₂ at 1.1 Å, Y at 2.2 Å", "on_the_relaxed_bare_face": "each element's outermost atom lies at a depth of 0.0 Å for Y, 1.0 Å for O and 4.4 Å for Bi", "note": "The lattice lengths are the unstrained crystal's, and the bare levels the strained film's.", "bare_work_function_eV": 4.11}, "fit": "1 cell of Y₂BiO₂(001) on 2 of CoPt(001), with [100] along [110], in 14.3 Å² and 26 atoms; the film is strained by −2.0% and −2.0% in the plane and +1.5% along its normal", "values": {"work_of_separation_J_per_m2": 3.78, "shortest_distance_across_A": 3.1, "contact_potential_eV": -1.13}, "standard_errors": {}, "definitions": {"work_of_separation_J_per_m2": "The energy to part the interface into two relaxed slabs, with the film still strained.", "shortest_distance_across_A": "The shortest distance between an atom of the substrate and one of the film.", "contact_potential_eV": "The film's work function less the substrate's, on the bare faces that join."}, "search": ["the learned potential PET-MAD, with D3's dispersion, relaxed 32 placings of 4 pairs of endings, and has a work of separation of 4.20 J/m² for this one", "CoPt ends, before relaxing and in one cell of its face, in Pt, Co at 1.9 Å", "Y₂BiO₂ ends, before relaxing and in one cell of its face, in Y, O₂ at 1.1 Å, Y at 2.2 Å", "the potential has no spin, and was given Ni in place of Co", "in the search, ferromagnetic CoPt kept its bulk's structure throughout"], "other_endings": ["in the same DFT with CoPt ending in Co, Pt at 1.9 Å, which ranks 0.93 J/m² behind: contact potential −0.39 eV and work of separation 2.93 J/m², with a bare work function of 4.50 eV for CoPt and Y–Co nearest across (its joined cell's furthest atom, of Co, moved 0.07 Å)", "in the same DFT with CoPt ending in Co, Pt at 1.9 Å and Y₂BiO₂ ending in Bi, Y at 2.2 Å, which ranks 1.09 J/m² behind: contact potential +0.71 eV and work of separation 2.76 J/m², with a bare work function of 4.50 eV for CoPt, a bare work function of 5.21 eV for Y₂BiO₂ and Bi–Co nearest across (its joined cell's furthest atom, of Bi, moved 0.18 Å)"], "bonding": "shortest distance across 3.10 Å (Y–Pt, the film's atom first); contacts within 1.17 times their covalent radii and 0.7 Å of both atoms' shortest: Y–Pt 28.0 per nm² at 3.10 Å", "structure": {"cell_A": [[2.672, 2.672, 0.0], [-2.672, 2.672, 0.0], [0.0, 0.0, 40.32]], "symbols": "Co Pt Co Pt Co Pt Co Pt Co Pt Co Pt Co Pt Co Pt Bi Y O O Y Bi Y O O Y", "substrate_atoms": 16, "positions_from_the_learned_potential_A": [[0.0, 0.0, 6.67], [1.34, 1.34, 8.53], [0.0, 0.0, 10.39], [1.34, 1.34, 12.24], [0.0, 0.0, 14.1], [1.34, 1.34, 15.95], [0.0, 0.0, 17.81], [1.34, 1.34, 19.66], [0.0, 2.67, 6.67], [-1.34, 1.34, 8.53], [0.0, 2.67, 10.39], [-1.34, 1.34, 12.24], [0.0, 2.67, 14.1], [-1.34, 1.34, 15.95], [0.0, 2.67, 17.81], [-1.34, 1.34, 19.66], [-0.01, 2.68, 33.65], [2.67, 2.68, 31.19], [1.33, 1.34, 30.02], [-1.34, 1.34, 30.02], [-0.01, 2.68, 28.92], [-0.0, 0.01, 26.67], [-0.0, 2.68, 24.36], [-1.33, 1.34, 23.25], [1.34, 1.35, 23.25], [0.0, 0.01, 22.09]], "relaxed_positions_A": [[0.0, 0.0, 6.67], [1.34, 1.34, 8.53], [0.0, 0.0, 10.39], [1.34, 1.34, 12.24], [0.0, 0.0, 14.1], [1.34, 1.34, 15.95], [-0.0, 0.0, 17.79], [1.34, 1.34, 19.6], [0.0, 2.67, 6.67], [-1.34, 1.34, 8.53], [0.0, 2.67, 10.39], [-1.34, 1.34, 12.24], [0.0, 2.67, 14.1], [-1.34, 1.34, 15.95], [-0.0, 2.67, 17.83], [-1.34, 1.34, 19.6], [-0.01, 2.69, 33.63], [2.67, 2.68, 31.17], [1.33, 1.34, 30.01], [-1.34, 1.34, 30.01], [-0.01, 2.68, 28.9], [-0.0, 0.01, 26.65], [-0.0, 2.68, 24.33], [-1.34, 1.34, 23.22], [1.34, 1.34, 23.22], [-0.0, 0.01, 22.06]], "largest_force_eV_per_A": 0.029}, "run_times": ["structure search with the learned potential PET-MAD and D3 (26 atoms): 85 s on 16 vCPUs (AMD EPYC).", "r²SCAN+rVV10 relaxation of a slab in our DFT code, 7 runs (10 to 26 atoms): 16 to 258 s each on 16 vCPUs (AMD EPYC, Intel Xeon).", "r²SCAN+rVV10 single point of a slab in our DFT code, 7 runs (10 to 26 atoms): 11 to 1,044 s each on 16 vCPUs (AMD EPYC, Intel Xeon)."]}